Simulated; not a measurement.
{"formula": "Ti3NbIn2", "space_group": "P4/mmm", "property": "relaxed structure and formation energy", "method": {"name": "r²SCAN", "program": "dft", "known_error": "On alloys and other crystals with few anions or none in our tests, it missed measured formation enthalpies by 0.05 eV per atom and volumes by 1.5% on average. Its competing phases and elements may have used any of our builds. Put on one zero, their energies agreed within 0.13 meV per atom in nine of ten, but about one magnetic run in fifty ended in another state."}, "notes": ["A learned potential took the relaxation's first steps, and DFT finished it. No distortion of lower symmetry was looked for, except any that an order of spins or orbitals brings, so the crystal may be unstable against one.", "The hull is built from a list of measured and predicted phases of these elements, in the same method. Most of those were relaxed by a learned potential and then loosely by DFT, which in a few left the potential's cell as it was.", "In our tests the cohesive energies of 22 transition metals missed by 0.4 eV per atom on average, and a compound carries its elements' errors in proportion.", "The states at the Fermi level are averaged over about 0.1 eV.", "A label such as Ti1 counts that element's sites, in the structure's order.", "The formation energy is relative to ω-Ti (lower in r²SCAN than its usual form), bcc Nb and tetragonal In."], "values": {"formation_energy_eV_per_atom": -0.206, "energy_above_hull_meV_per_atom": 24, "cohesive_energy_eV_per_atom": 4.42, "band_gap_eV": 0.0, "states_at_fermi_level_per_eV_per_atom": 0.55, "unenhanced_sommerfeld_coefficient_mJ_per_K2_per_mol_of_atoms": 1.3, "density_g_per_cm3": 6.95, "volume_Å3_per_atom": 18.56, "magnetic_order": "none", "list_of_orders": [{"order": "spins opposed in half of the Ti1–Ti1 pairs at 3.32 Å (0.5 μB on only 1/3 of the Ti)", "energy_meV_per_magnetic_atom": -2.3}, {"order": "spins opposed in all of the Ti2–Ti2 pairs at 2.97 Å and all of the Ti1–Ti1 pairs at 3.32 Å (0.3 μB on Ti)", "energy_meV_per_magnetic_atom": -2.2}, {"order": "spins opposed in half of the Ti1–Ti1 pairs at 3.32 Å (0.4 μB on only 1/3 of the Ti)", "energy_meV_per_magnetic_atom": -1.1}, {"order": "no moments", "energy_meV_per_magnetic_atom": 0}], "dimensions_of_bonding": 3, "is_polar": false, "nearest_neighbours_Å": {"Ti–Nb": 2.78, "Ti–In": 2.94}, "neighbours": {"Ti1": "8 In at 2.96 Å and 4 Ti at 3.32 Å", "Ti2": "4 Nb at 2.78 Å, 4 In at 2.94 Å and 5 Ti (1 at 2.97 and 4 at 3.32 Å)", "Nb": "8 Ti at 2.78 Å, 2 In at 3.25 Å and 4 Nb at 3.32 Å", "In": "8 Ti (4 at 2.94 and 4 at 2.96 Å), 1 Nb at 3.25 Å and 4 In at 3.32 Å"}, "lowest_mixture_of_other_formulas": [{"formula": "Ti4NbIn3", "space_group": "I4/mmm", "share_of_atoms": 0.667, "formation_energy_eV_per_atom": -0.232, "structure_is_from": "Alexandria"}, {"formula": "Ti2NbIn", "space_group": "Cmcm", "share_of_atoms": 0.333, "formation_energy_eV_per_atom": -0.197, "structure_is_by_analogy": true}], "energy_above_that_mixture_meV_per_atom": 15}, "structure": {"cell": {"a": 3.318, "c": 10.114}, "sites": [["Ti", "1a", 0, 0, 0], ["Ti", "2g", 0, 0, 0.3533], ["Nb", "1d", 0.5, 0.5, 0.5], ["In", "2h", 0.5, 0.5, 0.1787]], "relaxed_in": "r²SCAN", "before_relaxation": {"source": "a calculated one from the Alexandria database", "space_group": "P4/mmm", "cell": {"a": 3.327, "c": 10.182}, "sites": [["Ti", "1a", 0, 0, 0], ["Ti", "2g", 0, 0, 0.3547], ["Nb", "1d", 0.5, 0.5, 0.5], ["In", "2h", 0.5, 0.5, 0.1785]]}}, "notes_on_the_results": {"notes": ["The crystal lies 24 meV per atom above another structure of this formula, one from Alexandria in space group Cmmm. That structure has a formation energy of −0.230 eV per atom and 18.4 Å³ per atom, and is listed with 12 atoms in its primitive cell. On its own mesh of k-points, that structure's gap is zero in r²SCAN.", "No state is clearly lower than this one, of those found from nine collinear starts. The list's distances and energies, per magnetic atom, are from rougher runs with fewer k-points, on the structure relaxed from parallel spins. With the two compared states relaxed and with the full k-points, the lowest of them lies 0.1 meV per magnetic atom below this state, which is too little to count. The atoms that count as magnetic here are 1/3 of the Ti."]}, "run_times": {"relaxation_and_ground_state": ["The learned potential PET-MAD, first guess at the structure, which DFT may not use (6 atoms): 13 s on 4 vCPUs (AMD EPYC).", "r²SCAN single point, 13 runs: from 7 s (6 atoms, 288 k-points, light settings) to 65 s (12 atoms, 144 k-points, spin-polarised, light settings) on 4 vCPUs, summing to 4.2 min.", "r²SCAN single point, 3 runs (spin-polarised): from 37 s (12 atoms, 512 k-points) to 54 s (24 atoms, 98 k-points, light settings) on 16 vCPUs (Intel Xeon), summing to 2.4 min.", "r²SCAN relaxation, 2 runs (6 atoms, 324 k-points, spin-polarised, 5 steps): 15 to 18 s each on 16 vCPUs (Intel Xeon).", "r²SCAN single point with band energies (6 atoms, 392 k-points, bands at 196 k-points): 21 s on 4 vCPUs (Intel Xeon).", "Together these used 66 vCPU-minutes."]}}